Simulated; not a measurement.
{"formula": "Mg5Ru", "space_group": "C2/m", "property": "plasma frequency and Fermi velocity", "method": {"name": "r²SCAN", "program": "The DFT code and BoltzTraP2 26.3.1", "known_error": "In our tests on 28 metals, its plasma frequencies missed the measured ones by 13% in the median and were mostly too high, most of all in the magnets Fe and FeSn, at 1.7 and 2.6 times the measured."}, "notes": ["BoltzTraP2 interpolated the bands from 1411 irreducible k-points. The sums over the Fermi surface are at 300 K, without spin–orbit coupling. The plasma frequency is Drude's, unscreened. All electrons are taken to have one mean free path λ, which isn't calculated. Correlations that make electrons heavier are left out."], "values": {"plasma_frequency_eV": 4.46, "rms_fermi_velocity_1e5_m_per_s": 5.97, "resistivity_times_mean_free_path_1e-16_ohm_m2": 15.3, "lowest_plasma_frequency_eV": 3.89, "highest_plasma_frequency_eV": 5.02, "resistivity_times_mean_free_path_along_best_axis_1e-16_ohm_m2": 12.3, "resistivity_times_mean_free_path_along_worst_axis_1e-16_ohm_m2": 19.8}, "structure": {"cell": {"a": 10.691, "b": 3.369, "c": 6.786, "beta": 108.83}, "sites": [["Mg", "2a", 0, 0, 0], ["Mg", "4i", 0.3425, 0, 0.2043], ["Mg", "4i", 0.3525, 0, 0.6428], ["Ru", "2c", 0, 0, 0.5]], "relaxed_in": "r²SCAN", "starting_structure": "a calculated one from the Alexandria database"}, "ground_state": {"method": "r²SCAN", "program": "dft", "energy_above_hull_meV_per_atom": 54, "magnetic_order": "none"}, "notes_on_the_results": {"notes": ["The plasma frequency is 5.02 eV at 4° from the normal to the ab plane, 4.40 at 4° from a and 3.89 along b, with a root mean square of 4.46. On their own k-mesh, these sums have 0.41 states per eV and atom at the Fermi level.", "The resistivity times λ is 12.3 × 10⁻¹⁶ Ω m² at 2° from the normal to the ab plane, 15.4 at 2° from a and 19.8 along b, with a harmonic mean of 15.3."]}, "run_times": {"this_property": ["r²SCAN single point with band energies, 5 runs (6 atoms, 432 k-points): from 7 s (bands at 205 k-points) to 12 s (bands at 1,411 k-points) on 16 vCPUs (AMD EPYC), summing to 44 s.", "BoltzTraP2, band interpolation and Boltzmann transport, 3 runs (6 atoms, 3 bands): from 6 s (205 irreducible k-points) to 15 s (1,411 irreducible k-points) on 4 vCPUs (Intel Xeon), summing to 28 s.", "Together these used 14 vCPU-minutes."]}}